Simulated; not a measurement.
{"formula": "CsPuVS4", "space_group": "P2_1/m", "property": "orbital make-up of the electronic states", "method": {"name": "r²SCAN+rVV10, with Löwdin's projections of the states", "program": "our DFT code", "known_error": "In our tests on 61 crystals, our DFT code and VASP agreed within 0.05 eV on a centre and 1 point on a share nine times in ten, but another choice of orbitals often changes a share by 10 to 60% of itself, and typically moves a centre by 0.1 eV, or by 0.3 for an early metal's d and 0.7 for a metal's p."}, "notes": ["Our DFT code projects the states on free atoms' orbitals, made orthogonal by Löwdin's method, and our own script averages over energy, so counts and shares are approximate.", "A shell's centre is the mean energy of the middle 80% of its filled states, over all its element's atoms, and its marks are the means around their 10% and 90% points. Its count includes its share of the bonds, so a formally empty shell has one too.", "Energies are from the Fermi level, and states are counted down to −12 eV, or −17 for Cs 5p, Pu 6d, V 3d and S 3p. A shell may have gaps between its marks, so its centre is a mean and needn't be a level. Weight in a distant band can pull a mark far out, and the centre too.", "In reality the 5f states of Pu are much changed by spin–orbit coupling and by correlation, which are left out, so their figures are only a rough guide.", "Densities of states are of both spins, and are converged to about 5%, except beside narrow peaks and in dips. Those at the Fermi level are averaged over about 0.1 eV, so beside a steep edge they take in its tail.", "The empty d shell of Cs isn't projected on, though those of Ca, Sr and Ba are. So the other atoms' figures take in part of that weight, and can read up to about a fifth higher than they would beside one of those three.", "The rest of the states lies in shells that aren't named, such as most elements' outer s, or in no orbital, as between the atoms. Most metals' empty p shells aren't projected on, so their neighbours' counts and shares take in part of that weight.", "The d shell of Pu is wide enough to take in part of the neighbours' states, so its weight in the filled states and at the Fermi level can be too high.", "These states are calculated without spin–orbit coupling, which would split Cs 5p.", "The remaining notes are on the crystal's structure and ground state.", "A partly filled 5f shell has several states in r²SCAN, and a calculation can end in one that is up to 0.1 eV per atom above the lowest, with another gap and another ranking of the magnetic orders.", "r²SCAN puts the filled 5f levels of plutonium too high and the empty ones too low, which can close a gap, and then makes its magnetic order unreliable.", "Without a U, r²SCAN+rVV10 can turn an insulating sulfide or selenide with moments into a metal, as r²SCAN did GaV₄S₈ in our tests, though most such metals had no gap in HSE06 either.", "r²SCAN+rVV10 can give a metal moments that are too large, or that the real one lacks, and can choose the wrong order."], "caution": "The crystal's structure or ground state is in some doubt; see the notes after the results.", "values": {"filled_shells": {"Cs 5p": {"electrons_per_atom": 6.0, "centre_eV": -8.94, "lower_mark_eV": -9.1, "upper_mark_eV": -8.6}, "Pu 6d": {"electrons_per_atom": 2.1, "centre_eV": null, "lower_mark_eV": null, "upper_mark_eV": -2.4}, "Pu 5f": {"electrons_per_atom": 5.3, "centre_eV": -1.11, "lower_mark_eV": -2.5, "upper_mark_eV": -0.4}, "V 3d": {"electrons_per_atom": 3.7, "centre_eV": -3.22, "lower_mark_eV": null, "upper_mark_eV": -0.4}, "S 3p": {"electrons_per_atom": 4.6, "centre_eV": -3.42, "lower_mark_eV": -4.7, "upper_mark_eV": -2.2}}, "states_at_the_fermi_level_per_eV_per_atom": 0.32, "mean_states_per_eV_per_atom_in_ranges_from_the_fermi_level": {"−1.5 to 0 eV": 0.48, "−0.3 to 0 eV": 0.32, "0 to 0.3 eV": 0.61, "0 to 1.5 eV": 0.74}, "shares_at_the_fermi_level_percent": {"V 3d": 42, "Pu 5f": 34, "S 3p": 17, "Pu 6d": 5, "the rest": 3}, "states_at_the_fermi_level_per_eV_per_atom_of_its_element": {"Pu 6d": 0.11, "Pu 5f": 0.75, "V 3d": 0.95, "S 3p": 0.092}}, "structure": {"cell": {"a": 6.484, "b": 6.56, "c": 9.431, "beta": 109.2}, "sites": [["Cs", "2e", 0.2309, 0.25, 0.4396], ["Pu", "2e", 0.2674, 0.25, 0.9551], ["V", "2e", 0.7153, 0.25, 0.8332], ["S", "2e", 0.9195, 0.25, 0.689], ["S", "2e", 0.9198, 0.25, 0.0684], ["S", "4f", 0.4864, 0.5063, 0.7979]], "relaxed_in": "r²SCAN+rVV10", "starting_structure": "a calculated one from the Alexandria database"}, "ground_state": {"method": "r²SCAN+rVV10", "program": "our DFT code", "energy_above_hull_meV_per_atom": 57, "magnetic_order": "ferromagnetic", "kind_of_order_is_decided_in_this_method": false}, "notes_on_the_results": {"notes": ["Part of Pu 6d lies far down, among the s bands, which pull its lower mark down to −13.2 eV, and can pull its centre too, which comes out at −5.76 eV, so neither is given as a value.", "Part of V 3d lies far down, among the s bands, which pull its lower mark down to −6.4 eV, so that isn't given as a value.", "Within 1.5 eV of the Fermi level the density of states, per eV and atom and averaged over about 0.1 eV, is highest (1.54) at the upper end of that range. Unaveraged, it is under 0.002, as in a gap or a very light band, from about −1.28 to −0.98 eV.", "The remaining notes are on the crystal's structure and ground state.", "The ground state's moments on plutonium are the spins alone, without the orbital moments that spin–orbit coupling brings. The real moments on plutonium, and their order, may be quite different, or they may vanish.", "The magnetic order is undecided, since the lowest states are too close to rank with confidence."]}, "run_times": {"this_property": ["Our DFT code, r²SCAN+rVV10 single point with density of states (14 atoms, 144 k-points, 880-point k-mesh for the density of states, spin-polarised): 4.4 min on 16 vCPUs (Intel Xeon)."]}}